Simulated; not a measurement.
{"formula": "Ca2PdPt4Ga3", "space_group": "P-4m2", "property": "Bader charges", "method": {"name": "r²SCAN, with Bader's analysis of the density", "program": "our DFT code", "known_error": "In our tests on over 100 crystals, our DFT code's and VASP's mean charges of an element differed by 0.01 e in the median, and by about 0.3 e at most, in perchlorates, where our DFT code's match a calculation with all the electrons."}, "notes": ["Sites are numbered by element in the order of the structure's list, and are given only where an element's atoms differ by 0.05 e or more.", "A Bader charge is not an oxidation state: in a salt it's usually smaller, and in an alloy it also counts how the atoms share the space.", "Our own script averages the atoms' charges, and gives any maximum of the density on a bond between two like atoms of a non-metal or metalloid to those atoms.", "Electrons between the atoms, as in an electride, count as an atom's unless the density has a maximum there.", "The values leave out spin–orbit coupling."], "values": {"mean_charges_e": {"Ca": 1.45, "Pd": -0.31, "Pt": -1.05, "Ga": 0.53}, "charges_of_unlike_sites_e": {"Pt1": -0.86, "Pt2": -0.85, "Pt3": -1.24}, "mean_basin_volumes_Å3": {"Ca": 13.3, "Pd": 19.0, "Pt": 24.2, "Ga": 14.4}}, "structure": {"cell": {"a": 4.072, "c": 11.179}, "sites": [["Ca", "2g", 0, 0.5, 0.2431], ["Pd", "1a", 0, 0, 0], ["Pt", "1c", 0.5, 0.5, 0.5], ["Pt", "1d", 0, 0, 0.5], ["Pt", "2g", 0, 0.5, 0.8476], ["Ga", "1b", 0.5, 0.5, 0], ["Ga", "2g", 0, 0.5, 0.6316]], "relaxed_in": "r²SCAN", "starting_structure": "a calculated one from the Alexandria database"}, "ground_state": {"method": "r²SCAN", "program": "our DFT code", "energy_above_hull_meV_per_atom": 64, "magnetic_order": "none"}, "run_times": {"this_property": ["Our DFT code, r²SCAN single point with Bader charges (10 atoms, 432 k-points): 36 s on 4 vCPUs (AMD EPYC)."]}}